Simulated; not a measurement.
{"formula": "InSiO3", "space_group": "P-31m", "property": "point defect", "of": {"defect": "In vacancy"}, "method": {"name": "r²SCAN supercell at one k-point, searched from several starting structures in PBEsol, corrected for its size, and set against HSE06's band edges", "program": "VASP 6.6.1, with our DFT code for the band edges and the permittivity, and pydefect 0.10.1 for the correction", "known_error": "This sort of defect wasn't checked systematically, but donors' levels deeper than 0.1 eV were 0.4 eV from measured ones on average, and anion vacancies' 0.6 eV, and localised holes were up to 0.8 eV too deep; formation energies were 0.5 eV off for Schottky and Frenkel pairs, nearly all in halides, and a like calculation of neutral oxygen vacancies was 0.8 eV off."}, "notes": ["Charges from +3 to −3 were calculated, in a supercell of 80 atoms whose images lie 10.7 Å apart. There, at one mean-value k-point, away from Γ, VASP relaxed 26 defect structures with PBEsol, and then, with r²SCAN, the best at each charge that the defect held. A relaxation stops, often at its first step in the second functional, once it is predicted to gain under 4 meV more in the first or 8 meV in the second, and that gain is counted. One that runs out of steps may have up to 50 meV left. The size correction (after Kumagai and Oba) uses a static permittivity of 7.6 to 9.2 by axis.", "The remaining notes are on the crystal's structure and ground state.", "The gap in r²SCAN is typically 20 to 30% too narrow, by our tests."], "caution": "Some of these results are doubtful; see the notes after them.", "values": {"host_band_gap_eV": 4.35, "stable_charges": null, "transition_levels": [{"charges": "+2/+1", "above_valence_band_eV": null, "below_conduction_band_eV": null}, {"charges": "+1/0", "above_valence_band_eV": null, "below_conduction_band_eV": null}, {"charges": "0/-1", "above_valence_band_eV": 1.78, "below_conduction_band_eV": 2.57, "kind": "hole localised at the defect"}, {"charges": "-1/-2", "above_valence_band_eV": 2.13, "below_conduction_band_eV": 2.22}, {"charges": "-2/-3", "above_valence_band_eV": 3.34, "below_conduction_band_eV": 1.01}], "formation_energy_with_fermi_level_at_valence_band_top_eV": {"+3": 5.68, "+2": 4.82, "+1": null, "0": 6.04, "-1": 7.83, "-2": 9.96, "-3": 13.3}, "formation_energy_with_fermi_level_in_mid_gap_eV": 5.61, "growth_for_these_energies": {"favours_the_defect": "most", "chemical_potentials_from_elements_at_0_K_eV": {"In": 0.0}, "in_equilibrium_with": ["the phases into which the crystal would decompose, in its place", "elemental In"]}, "unpaired_electrons": {"+2": 1, "+1": 0, "0": 1, "-1": 0, "-2": 1, "-3": 0}, "capture_of_a_carrier": {"charge_before": -1, "captures": "electron", "zero_phonon_line_eV": 2.22, "relaxation_energy_eV": 1.72, "mean_phonon_energy_meV": 52, "huang_rhys_factor": 33.2, "classical_barrier_to_nonradiative_capture_eV": 0.04, "emission_peak_if_radiative_eV": null, "emission_width_at_300_K_eV": null}}, "structure": {"cell": {"a": 4.75, "c": 6.827}, "sites": [["In", "2e", 0, 0, 0.3007], ["Si", "2c", "1/3", "2/3", 0], ["O", "6k", 0.379, 0, 0.1437]], "relaxed_in": "r²SCAN", "starting_structure": "a calculated one from the Alexandria database"}, "ground_state": {"method": "r²SCAN", "program": "our DFT code", "energy_above_hull_meV_per_atom": 74, "magnetic_order": "none"}, "notes_on_the_results": {"notes": ["Aligned by the mean electrostatic potential, HSE06's valence-band top lies 0.51 eV below r²SCAN's, and its conduction-band bottom 0.25 eV above r²SCAN's, whose gap is 3.59 eV with the supercell's settings. Unless it is said below, a deep level stays put while those edges move, so its depth changes by that edge's shift.", "The charges' crossing (+2/−1) lies 1.00 eV above the valence-band top. At the level (0/−1) the hole is localised on a single O (one with 2 Si neighbours). Its energy is taken from the orbital that it empties, in the distorted cell with that orbital filled, since r²SCAN would spread it out, and moves with the valence-band top from r²SCAN to HSE06.", "At a charge of +2, with one unpaired electron and 96% of the atoms' spin on two O, one O atom nearby moves 2.5 Å, into the empty site, and then has 1 O at 1.33 Å, while one other O atom moves 1.4 Å. At a charge of −1, its 3 nearest O (at first 2.10 Å away) move about 0.05 Å outwards. At a charge of −2, with one unpaired electron and 65% of the atoms' spin on one In, its 3 nearest O (at first 2.10 Å away) move about 0.05 Å outwards. At a charge of −3, its 3 nearest O (at first 2.10 Å away) move about 0.1 Å outwards. At a charge of 0 the defect has the localised hole. 82% of its orbital is on one O. The O's 2 bonds to Si, of 1.71 Å, lengthen by 0.11 Å.", "These energies put the crystal 74 meV per atom above its competing phases of other formulas, so it is taken as level with them, which narrows the chemical potentials' range or fixes them.", "At a charge of −1 the defect can capture an electron from the conduction-band bottom, which frees 2.22 eV. The atoms then move, by 5.3 amu^½ Å in mass-weighted distance, and give 1.72 eV to phonons, so the emission peaks at 0.50 eV. Of that relaxation, 0.31 eV is the correction for the cell's size, mostly for the ions' polarisation beyond it. The motion and its forces are only those within the cell. By the forces that set off that motion, the phonons' mean energy is 52 meV, and so the Huang–Rhys factor is 33. That makes the band 0.70 eV wide at half its height in the cold, and 0.80 eV at 300 K. The two states' parabolas cross 0.04 eV up, which is the classical barrier to capture without light. Any error in HSE06's gap passes into these energies. Stiff modes rule the phonons' mean energy, so the Huang–Rhys factor is a lower bound. By these energies so much of what the capture frees goes to phonons that it would hardly give light, so its peak and width are only for information. In our tests in GaN, this method's emission peaks were 0.15 to 0.9 eV too low.", "The closed shell at a charge of +1 came out unstable beside a stable open one, from whose structure it wasn't started. So a lower form or spin of it may have been missed, and its energy and levels aren't settled. Two or more of the vacancy's holes can bond the anions around it in many ways, and the search began from few of those. In our tests on cations' vacancies a wider one lowered some states by over 1 eV, and changed the stable charges of 25 of 38, mostly by adding a positive one low in the gap. So at the charges that hold that many holes the energy may be too high, and a stable charge or a level may be missing or wrong. By this method a hole also traps itself in the perfect crystal, by 0.32 eV, so no more than the rest of its depth binds it to the defect.", "These numbers aren't settled, and are only for information. The charges that came out stable are +2, 0, −1, −2 and −3. With the Fermi level at the valence-band top, the formation energy came out at 6.35 eV at a charge of +1. Counted from the valence-band top, the runs put the level (+2/0) at 0.61 eV.", "O₂ is taken as no richer than at 1000 K and 1 bar, and all else is at 0 K. No growth is in equilibrium with so unstable a crystal. Its own atoms' chemical potentials are on average 0.07 eV higher than those that are used, and one element's may be many times that, which would shift the formation energies, but not the levels.", "The size correction reaches 2.8 eV, so the energy at a charge of −2 and −3 is less sure. Its structure at a charge of +1 isn't described here, and may differ by bonds that are broken or made. Only the nearest neighbours are listed, so longer bonds may be left out. HSE06 often makes so wide a gap too narrow, by a few tenths of an eV or, in the widest, by over 2 eV, so levels may lie further from one edge or both than is given, and one just inside the true gap may be missed. The edges' error also passes into the formation energies of charged states, and of those with a shallow or localised carrier.", "The remaining notes are on the crystal's structure and ground state.", "The crystal's relaxation began in space group P-1 with 10 atoms in the primitive cell, and ended within 0.03 Å of the higher symmetry of space group P-31m."]}, "run_times": {"this_property": ["Our DFT code, r²SCAN single point, 2 runs (10 atoms): 4 s (75 k-points) and 8 s (288 k-points) on 4 vCPUs.", "Our DFT code, HSE06 single point with band energies (10 atoms, 45 k-points, bands at 5 k-points): 41 s on 16 vCPUs (AMD EPYC).", "Our DFT code, r²SCAN single point with band energies (10 atoms, 144 k-points, bands at 4 k-points): 11 s on 4 vCPUs (Intel Xeon 6975P-C).", "Our DFT code, r²SCAN DFPT Γ-point phonons, permittivity and Born charges with their ground state (10 atoms, 75 k-points, further k-points of its own for the field's response): 18 s on 16 vCPUs (AMD EPYC).", "pydefect, finite-size charge corrections, 49 runs: 2 to 6 s each on 4 vCPUs, summing to 2.2 min.", "Its runs, timed or not, include those on the perfect crystal, and any on an element, but not those behind its hull of competing phases."]}}